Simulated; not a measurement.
{"series": "the O vacancy + H₂ → 2 H on its cations, at the vacancy that O113 leaves in a stack of amorphous HfO₂ on amorphous InGa₃Zn₂O₈, and in stacks made from the same glass, by the channel's share of In among In and Ga", "what_changes": "the channel's share of In among In and Ga, and with it the glass's own bonds and built-in field, as it rearranged when its cations were replaced. So a change between members is partly an accident of this small cell, and needn't have the sign of the mean over a film", "about": "These values are gathered from the members' own records, and the series may have further members that aren't given here. A pair of members is compared in the methods that have both. The methods disagree on it if two put it in opposite orders, each by more than any stated margin, and it's otherwise too close to tell if one is within that margin. Signs are counted likewise. A percentage is null where the mean size is within the margin. Agreement between methods doesn't show that they're right.", "quantities": [{"quantity": "the reverse barrier, in eV", "methods_and_checks": ["Plane-wave PAW DFT, with waves that fade out about a cutoff of 510 eV and end at 561, the one k-point (¼, ¼, ¼) and 0.01 eV of Gaussian smearing. A learned potential proposed each route, and r²SCAN and HSE06 each relaxed its ends and its elastic band, unless a member's note says otherwise. The other hybrids are single points on HSE06's path, and the other functionals on r²SCAN's. Each member has its own lowest route, so the partner atoms can differ, as well as what the series changes. A route has a start and an end. Each is this route's own local minimum, with the reactants or the products side by side, and their lowest form can lie well under it. A site alone was relaxed once from the clean stack's structure, with no search for lower forms. Against 10 measured activation energies of H₂'s reaction with dangling bonds and of the H's loss, with zero-point terms, HSE06 was 0.35 eV off on average (16% of their size). That missed our marks, but beat predicting no change between like cases. The others' mean misses were: HISS 0.36 eV (17%), r²SCAN 0.39 eV (18%). At the Si and Ge of a channel, its barriers counted from H₂ in the gas were on average 0.33 eV too low (21%), and its energies to free an H atom 0.48 eV too high (18%). Some of the measured barriers count from H₂ dissolved in the oxide, which could move that first error by 0.1 eV (6%) either way. Those are all in Si, SiGe, SiC or SiO₂, and no other material's, passivant's or step's energy was checked."], "members": [{"member": "25%: a vacancy of O, with amorphous InGa₃Zn₂O₈", "note": "In HSE06 an atom over 5 Å away moves by over 0.4 Å between the ends, so the energies may include a change in the stack itself. In r²SCAN another route's end, with the products placed otherwise, lies 0.27 eV under this one's, so the barrier from there is that much higher. The two paths differ in whether Ga8–O211 changes, so some of the functionals' spread may come from that.", "HSE06": 0.91, "HISS": 1.16, "r²SCAN": 0.87, "r²SCAN+rVV10": 0.86, "RPBE": 0.62}, {"member": "50%: a vacancy of O, with amorphous InGaZnO₄", "note": "In HSE06 the program warned that an end may lie above its minimum, which would make the barrier from it too low. In HSE06 an atom over 5 Å away moves by over 0.4 Å between the ends, so the energies may include a change in the stack itself. The two paths differ in whether Zn41–O251 and Hf161–O213 change, so some of the functionals' spread may come from that.", "HSE06": 1.3, "HISS": 1.6, "r²SCAN": 1.19, "r²SCAN+rVV10": 1.17, "RPBE": 0.92}], "agreement": {"margin": 0.05, "all methods": {"on_each_member's_sign": {"agree": 2, "disagree": 0}, "on_each_pair's_order": {"agree": 1, "disagree": 0}}, "HISS against HSE06": {"on_each_member's_sign": {"agree": 2, "disagree": 0}, "on_each_pair's_order": {"agree": 1, "disagree": 0}, "mean_difference": 0.275, "mean_absolute_difference_as_percent_of_the_mean_size": 24.9, "mean_absolute_difference_in_changes_between_members_as_percent_of_their_mean_size": 12.8}, "r²SCAN against HSE06": {"on_each_member's_sign": {"agree": 2, "disagree": 0}, "on_each_pair's_order": {"agree": 1, "disagree": 0}, "mean_difference": -0.075, "mean_absolute_difference_as_percent_of_the_mean_size": 6.8, "mean_absolute_difference_in_changes_between_members_as_percent_of_their_mean_size": 17.9}, "r²SCAN+rVV10 against HSE06": {"on_each_member's_sign": {"agree": 2, "disagree": 0}, "on_each_pair's_order": {"agree": 1, "disagree": 0}, "mean_difference": -0.09, "mean_absolute_difference_as_percent_of_the_mean_size": 8.1, "mean_absolute_difference_in_changes_between_members_as_percent_of_their_mean_size": 20.5}, "RPBE against HSE06": {"on_each_member's_sign": {"agree": 2, "disagree": 0}, "on_each_pair's_order": {"agree": 1, "disagree": 0}, "mean_difference": -0.335, "mean_absolute_difference_as_percent_of_the_mean_size": 30.3, "mean_absolute_difference_in_changes_between_members_as_percent_of_their_mean_size": 23.1}}}]}